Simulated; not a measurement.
{"defect": "C in place of Si", "place": "0.9 Å into the amorphous SiO₂ from interface 2, the C face, (000-1), of 4H-SiC under nitrided SiO₂", "stack": "nitrided SiO₂ on the polar faces of 4H-SiC", "series": ["C on the Si site of amorphous SiO₂ in a stack of nitrided SiO₂ on the polar faces of 4H-SiC, by its depth at interface 2, the C face, (000-1), of 4H-SiC under nitrided SiO₂"], "model": "The clean cell has 283 atoms and is 11.1 × 11.1 Å in the plane. It repeats 15 Å of 4H-SiC and 12 Å of amorphous SiO₂, with no vacuum. In the plane the 4H-SiC has r²SCAN's lattice constant (a = 3.078 Å). The film is one small, fully bonded network of about 2.3 g/cm³, which stands in for the glass. It has five N atoms near interface 1, but its band edges and permittivity are taken as the pure oxide's. Interface 1 has six Si–O and five Si–N bonds to the film, with one C adatom on three Si. Interface 2 has three C–Si and three C–O bonds to the film, with eight threefold N atoms in place of C. The cell is one of 48 networks that were annealed by switching bonds under a model of springs, with three H atoms on chosen sorts of site. The learned potential PET-MAD relaxed the lowest, and r²SCAN chose among eight for a low energy, a clean gap, a small field in the channel and a usual density. The cell was aged until 47 anneals and pushes with PET-MAD proposed nothing that r²SCAN put 0.01 eV lower. r²SCAN then relaxed its atoms and its period. A real interface has many local structures, and this is only one.", "method": "Plane-wave PAW DFT in our DFT code, with waves that fade out about a cutoff of 510 eV and end at 561, the one k-point (¼, ¼, ¼) and 0.01 eV of Gaussian smearing. The meta-GGA r²SCAN and the screened hybrid HSE06 each relaxed all the atoms, at a fixed lattice. The learned potential PET-MAD, which knows no charge, relaxed 82 starts near this site and proposed 19 forms. Rough neutral single points, and then the relaxed states' orbitals, suggested which charges could be stable with the Fermi level between about -1.6 and 4.7 eV on HSE06's scale below. No charge past ±4 was tried, nor past ±2 in a cell that differs from the clean one only by an O atom or an added H. r²SCAN relaxed the likeliest forms, and some that were built by rule, with the charge +4, +3, +2, +1, 0, −1, −2, −3 or −4. In each charge that it held, it also relaxed any new form among the lowest two that another learned potential found from those forms and 32 or more distortions. That search had two rounds, whose starts and forms are counted together, repeats included. The second had more and other distortions, and handed up to twice as many forms to r²SCAN. In the end, in the model of the images, one Gaussian and its dipole were replaced, unless that gave a lower energy, by three Gaussian charges of either sign, at the defect's centre and 4 Å above and below it, which add up to its own and are fitted to the far atoms' potential. The forms were then ranked again. HSE06 relaxed the lowest of them and further starts, with the charge +2, +1, 0, −1 or −2. Each charge's lowest state was then solved again, in every functional, with a free spin and a search for lower electronic states. A charge counts only if it stays at the defect. Its periodic images are removed by this study's own solution of Komsa and Pasquarello's model, with a Gaussian charge and a fitted dipole between layers of calculated permittivity, lined up at the far atoms. As a check, HSE06 relaxed each state again in a cell of twice the area, without that search. A layer's band edges are calculated apart, in the same functional on a k-mesh, and lined up by the potential at its inner atoms. They are the bulk material's, and lack a thin layer's confinement, though a monolayer's are those of the lone sheet. A crystal's have r²SCAN's shift from spin–orbit coupling, which nothing else has, and a glass's lie in the tails of its bands. No energy has vibrations or temperature.", "known_errors": "Against 10 measured levels of dangling bonds at Si and SiC under SiO₂, HSE06 was 0.58 eV off on average (28% of the gap). That failed our check, as it did no better between like cases than predicting no change. On Si its +1/0 levels were on average 0.31 eV too low (28%), and its 0/−1 levels 0.13 eV too high (12%). On SiC those of a C adatom over a second-layer C, which may not be the measured centre, were 2.01 eV too high (62%). On the hollow site, which was tried afterwards, its +1/0 level was 0.43 eV too low (13%), and its 0/−1 level 0.92 eV too high (28%). Against 46 measured levels of main-group defects in bulk crystals, placed in the middle of such stacks' channels, HSE06 gave a value for 43, and was 0.13 eV off on average (7% of the gap). That missed our marks, but beat predicting no change between like cases. Against 24 measured levels of transition metals placed likewise, HSE06 was 0.18 eV off on average (13% of the gap). That passed our check. Against 9 measured levels in insulators, which are less surely assigned, HSE06 gave a value for 7, and was 0.54 eV off on average (8% of the insulator's calculated gap), mostly too low. That missed our marks, but beat predicting no change between like cases. Against 36 measured valence offsets at insulators, HSE06 was 0.73 eV off on average (36% of their size), mostly too low. That missed our marks, but beat predicting no change between like cases. HSE06's isotropic hyperfine couplings were a median of 22% from 9 measured ones. That missed our marks, but beat predicting no change between like cases. A 4×4 k-mesh moved r²SCAN's formation energies of seven defects by up to 0.03 eV (about 1%) in a stack on Si that is 12 Å wide, and a Si vacancy's by 0.18 eV (about 5%) in one of 11 Å. The search for forms had one round unless the method says two, and it can miss a lower one, above all in a glass. After one round, a harder search put some charge over 0.1 eV lower in r²SCAN in 18 of 70 random defects, by 0.55 eV on average (19% of those formation energies) and up to 1.3. After two, a third round did so in 8 of 50 others, by 0.47 eV on average (23% of those formation energies) and up to 1.0. A state with fewer than two unpaired electrons had our DFT code's light search for lower electronic states, and its standard one lowered none of 180 such states. In 139 defects, VASP's r²SCAN levels on the same structures differed by 0.02 eV on average (0.8% of the first layer's HSE06 gap).", "notes": ["In HSE06 these atoms have left their sites in the clean stack, by up to 3.1 Å: in charge +2, O274; in charge 0, O222 and O274; in charge −2, C284, O222 and O274. The energies and levels of such a charge include that rearrangement.", "In charge +1 and −1 the atoms ended in different forms in HSE06 and r²SCAN, so part of their difference is one of structure.", "A cell of twice the area moves HSE06's energy of charge −2 by -0.16 eV, so the values aren't converged to better than that.", "The defect may have further levels in its own layer's wider gap, since a charge whose orbital lies in the bands of 4H-SiC can't be kept on it here.", "In charge +1 it lies 2.2 Å into the amorphous SiO₂ from interface 2, the C face, (000-1), of 4H-SiC under nitrided SiO₂.", "In charge −1 it lies 1.9 Å into the amorphous SiO₂ from interface 2, the C face, (000-1), of 4H-SiC under nitrided SiO₂.", "In charge −2 it lies 2.3 Å into the amorphous SiO₂ from interface 2, the C face, (000-1), of 4H-SiC under nitrided SiO₂.", "At a level outside the gap of 4H-SiC, one of the two charges would in time give its carrier to those bands. It stays at the defect here, since this thin cell's gap is wider or its own atoms hold it."], "conventions": "Edges, levels and orbitals count from each functional's own valence edge of 4H-SiC, where that layer comes nearest to the defect. A formation energy has the Fermi level there, and exchanges atoms with graphite and Si. A solid element has its r²SCAN structure, a dense k-mesh, and no spin unless it's Cr, Mn, Fe, Co or Ni. Atoms keep their numbers in the clean stack. The near atoms' places count from the defect's centre, with z across the layers. Each is at its periodic image nearest that, so a bond may cross the cell's edge. An IAO charge is an atom's charge in our DFT code's intrinsic atomic orbitals. A distortion includes any shift of whole layers against each other, which so small a cell can exaggerate.", "the_site_in_the_clean_stack_in_HSE06": {"atoms": [{"atom": "Si194", "bonds_angstrom": ["O 1.630", "O 1.634", "O 1.650", "C 1.956"], "bond_angles_degrees": [99.4, 107.2, 108.7, 111.1, 113.0, 116.4], "iao_charge": 1.64}]}, "band_edges_eV": {"HSE06": {"4H-SiC": {"valence": 0.0, "conduction": 3.13}, "amorphous SiO₂": {"valence": -2.28, "conduction": 5.2}}, "HISS": {"4H-SiC": {"valence": 0.0, "conduction": 3.67}, "amorphous SiO₂": {"valence": -2.63, "conduction": 5.91}}, "TASK": {"4H-SiC": {"valence": 0.0, "conduction": 2.96}, "amorphous SiO₂": {"valence": -2.09, "conduction": 6.4}}, "r²SCAN": {"4H-SiC": {"valence": 0.0, "conduction": 2.6}, "amorphous SiO₂": {"valence": -1.85, "conduction": 4.52}}, "G₀W₀ from HSE06, in the bulk crystal, on HSE06's scale, with no like correction to the defect's levels": {"known_error": "G₀W₀'s edges aren't shown to be better than the hybrids'. It has no vertex terms or vibrations, its gap of Si is 1.41 eV, or 26% over the 1.12 measured at room temperature, and a start from r²SCAN made seven crystals' gaps 6 to 15% narrower.", "4H-SiC": {"valence": -0.68, "conduction": 3.01}}}, "lowest held charges as the Fermi level rises through the gap of 4H-SiC": {"HSE06": ["0"], "HISS": ["0"], "TASK": ["0"], "r²SCAN": ["0"]}, "charge_transition_levels": [{"charges": "+2/+1", "eV": {"HSE06": -0.26, "HISS": -0.15, "TASK": -1.14, "r²SCAN": -0.98}, "against 4H-SiC": {"under the valence edge": ["HSE06", "HISS", "TASK", "r²SCAN"]}, "in_HSE06": {"both_charges_can_be_the_lowest": false, "mass_weighted_distortion_angstrom_root_u": 11.8, "note": "The two charges differ in their bonds, so the distortion and any relaxation energy include that rebonding, which may have a barrier.", "from the edges of 4H-SiC, eV": {"over_valence": -0.26, "under_conduction": 3.39}, "from the edges of amorphous SiO₂, eV": {"over_valence": 2.02, "under_conduction": 5.45}, "at the fixed atoms of charge +2": {"vertical_level_eV": 3.15, "relaxation_energy_eV": 3.41}, "eV in a cell of twice the area": -0.27}}, {"charges": "+2/0", "eV": {"HSE06": -0.4, "HISS": -0.08, "TASK": -1.26, "r²SCAN": -0.96}, "against 4H-SiC": {"under the valence edge": ["HSE06", "HISS", "TASK", "r²SCAN"]}, "in_HSE06": {"both_charges_can_be_the_lowest": true, "mass_weighted_distortion_angstrom_root_u": 16.4, "note": "The two charges differ in their bonds, so the distortion and any relaxation energy include that rebonding, which may have a barrier.", "from the edges of 4H-SiC, eV": {"over_valence": -0.4, "under_conduction": 3.53}, "from the edges of amorphous SiO₂, eV": {"over_valence": 1.88, "under_conduction": 5.6}, "eV in a cell of twice the area": -0.42}}, {"charges": "+1/0", "eV": {"HSE06": -0.54, "HISS": -0.01, "TASK": -1.37, "r²SCAN": -0.93}, "against 4H-SiC": {"under the valence edge": ["HSE06", "HISS", "TASK", "r²SCAN"]}, "in_HSE06": {"both_charges_can_be_the_lowest": false, "mass_weighted_distortion_angstrom_root_u": 16.2, "note": "The two charges differ in their bonds, so the distortion and any relaxation energy include that rebonding, which may have a barrier.", "from the edges of 4H-SiC, eV": {"over_valence": -0.54, "under_conduction": 3.68}, "from the edges of amorphous SiO₂, eV": {"over_valence": 1.73, "under_conduction": 5.74}, "at the fixed atoms of charge +1": {"vertical_level_eV": 1.72, "relaxation_energy_eV": 2.26}, "eV in a cell of twice the area": -0.57}}, {"charges": "0/−1", "eV": {"HSE06": 4.56, "HISS": 4.67, "TASK": 4.65, "r²SCAN": 4.01}, "against 4H-SiC": {"over the conduction edge": ["HSE06", "HISS", "TASK", "r²SCAN"]}, "in_HSE06": {"both_charges_can_be_the_lowest": false, "mass_weighted_distortion_angstrom_root_u": 15.4, "note": "The two charges differ in their bonds, so the distortion and any relaxation energy include that rebonding, which may have a barrier.", "from the edges of 4H-SiC, eV": {"over_valence": 4.56, "under_conduction": -1.42}, "from the edges of amorphous SiO₂, eV": {"over_valence": 6.83, "under_conduction": 0.64}, "at the fixed atoms of charge −1": {"vertical_level_eV": 1.63, "relaxation_energy_eV": 2.93}, "eV in a cell of twice the area": 4.59}}, {"charges": "0/−2", "eV": {"HSE06": 3.54, "HISS": 3.91, "TASK": 3.11, "r²SCAN": 3.06}, "against 4H-SiC": {"over the conduction edge": ["HSE06", "HISS", "TASK", "r²SCAN"]}, "in_HSE06": {"both_charges_can_be_the_lowest": true, "mass_weighted_distortion_angstrom_root_u": 24.1, "note": "The two charges differ in their bonds, so the distortion and any relaxation energy include that rebonding, which may have a barrier.", "from the edges of 4H-SiC, eV": {"over_valence": 3.54, "under_conduction": -0.41}, "from the edges of amorphous SiO₂, eV": {"over_valence": 5.82, "under_conduction": 1.65}, "eV in a cell of twice the area": 3.48}}, {"charges": "−1/−2", "eV": {"HSE06": 2.53, "HISS": 3.14, "TASK": 1.58, "r²SCAN": 2.1}, "against 4H-SiC": {"in the gap": ["HSE06", "HISS", "TASK", "r²SCAN"]}, "in_HSE06": {"both_charges_can_be_the_lowest": false, "mass_weighted_distortion_angstrom_root_u": 18.4, "note": "The two charges differ in their bonds, so the distortion and any relaxation energy include that rebonding, which may have a barrier.", "from the edges of 4H-SiC, eV": {"over_valence": 2.53, "under_conduction": 0.6}, "from the edges of amorphous SiO₂, eV": {"over_valence": 4.81, "under_conduction": 2.66}, "eV in a cell of twice the area": 2.36}}], "U = E(q+1) + E(q−1) − 2E(q), in eV, by q": {"+1": {"HSE06": -0.29, "HISS": 0.14, "TASK": -0.22, "r²SCAN": 0.05}, "0": {"HSE06": 5.1, "HISS": 4.68, "TASK": 6.02, "r²SCAN": 4.95}, "−1": {"HSE06": -2.03, "HISS": -1.53, "TASK": -3.08, "r²SCAN": -1.92}}, "charge_states": [{"charge": "+2", "formation_energy_eV": {"HSE06": 5.73, "HISS": 5.53, "r²SCAN": 6.97}, "in_HSE06": {"net_spin_moment_mu_B": 0, "atoms": [{"atom": "C284", "bonds_angstrom": {"O222": 1.274, "O274": 1.282, "O267": 1.289}, "bond_angles_degrees": [115.9, 116.4, 127.6], "iao_charge": 0.8}, {"atom": "Si200", "bonds_angstrom": {"O265": 1.572, "O259": 1.587, "O229": 1.591, "O258": 1.779}, "bond_angles_degrees": [101.4, 106.7, 107.7, 112.6, 114.0, 114.4], "iao_charge": 1.84, "iao_charge_in_the_clean_stack": 1.83}, {"atom": "O274", "bonds_angstrom": {"C284": 1.282, "C6": 1.514}, "bond_angles_degrees": [132.3], "iao_charge": -0.3, "iao_charge_in_the_clean_stack": -0.91}], "new_bonds_angstrom": {"C6–O274": 1.51, "Si200–O258": 1.78, "O222–C284": 1.27, "O267–C284": 1.29, "O274–C284": 1.28}, "broken_bonds_angstrom": {"Si200–O274": 4.73}, "largest_move_of_a_host_atom_angstrom": {"within 5 Å": 2.08, "beyond": 0.44}, "localised_orbitals": [{"eV": 2.79, "spin": "both", "filling": 0.0, "share_on_the_near_atoms": 0.75, "largest_shares": {"C284": 0.3, "O274": 0.09, "O222": 0.09, "O267": 0.08}}], "included_correction_for_periodic_images_eV": 0.76, "near_atoms_angstrom": {"O274": [-0.03, 0.34, 0.15], "C284": [0.13, 1.26, -0.73], "C6": [0.24, 0.29, 1.64], "O267": [-0.76, 1.31, -1.66], "O222": [1.09, 2.1, -0.81], "Si29": [-0.22, -1.51, 2.27], "Si22": [-1.08, 1.55, 2.35], "Si24": [2.03, 0.74, 2.26], "O245": [-1.36, -1.11, -2.64], "Si202": [-1.88, 0.4, -2.57], "N12": [-1.9, -1.9, 1.81], "N15": [1.06, -2.68, 1.83], "N5": [-2.72, 1.01, 1.85], "O265": [0.96, -0.62, -3.56], "N1": [3.25, -0.5, 1.81], "Si191": [-0.14, -1.81, -3.41], "Si200": [1.91, 0.48, -4.16], "O259": [1.38, 1.96, -3.98], "O229": [3.38, 0.41, -3.55], "O258": [1.82, 0.11, -5.9]}}, "change of HSE06's formation energy in a cell of twice the area, eV": 0.02, "higher_forms_without_the_electronic_search": {"HSE06": [{"eV_higher": 0.55, "net_spin_moment_mu_B": 0, "new_bonds_angstrom": {"O222–C284": 1.27, "O267–C284": 1.28, "O274–C284": 1.29}}]}}, {"charge": "+1", "formation_energy_eV": {"HSE06": 5.47, "HISS": 5.38, "r²SCAN": 5.99}, "in_HSE06": {"net_spin_moment_mu_B": 1, "atoms": [{"atom": "C284", "bonds_angstrom": {"O222": 1.267, "O267": 1.282, "O274": 1.288}, "bond_angles_degrees": [118.7, 120.0, 121.3], "iao_charge": 0.81}, {"atom": "C6", "bonds_angstrom": {"Si29": 1.877, "Si24": 1.882, "Si22": 1.892}, "bond_angles_degrees": [113.8, 114.5, 114.5], "iao_charge": -0.83, "iao_charge_in_the_clean_stack": -1.04}], "new_bonds_angstrom": {"O222–C284": 1.27, "O267–C284": 1.28, "O274–C284": 1.29}, "largest_move_of_a_host_atom_angstrom": {"within 5 Å": 0.72, "beyond": 0.31}, "hirshfeld_spins": {"C6": 0.63}, "hyperfine_couplings_MHz": [{"atom": "C6", "isotope": "C-13", "isotropic": 95.6, "principal_values": [30.0, 30.1, 226.7]}, {"atom": "Si22", "isotope": "Si-29", "isotropic": 36.7, "principal_values": [34.6, 36.5, 39.1]}, {"atom": "Si29", "isotope": "Si-29", "isotropic": 36.8, "principal_values": [34.7, 36.6, 39.0]}, {"atom": "Si24", "isotope": "Si-29", "isotropic": 36.6, "principal_values": [34.6, 36.4, 38.8]}], "localised_orbitals": [{"eV": 1.55, "spin": "down", "filling": 0.0, "share_on_the_near_atoms": 0.62, "largest_shares": {"C6": 0.57}}, {"eV": 3.28, "spin": "up", "filling": 0.0, "share_on_the_near_atoms": 0.79, "largest_shares": {"C284": 0.39, "O222": 0.12, "O267": 0.11, "O274": 0.08}}, {"eV": 3.29, "spin": "down", "filling": 0.0, "share_on_the_near_atoms": 0.79, "largest_shares": {"C284": 0.39, "O222": 0.12, "O267": 0.11, "O274": 0.08}}], "included_correction_for_periodic_images_eV": 0.18, "near_atoms_angstrom": {"C6": [0.24, 0.25, 1.82], "C284": [0.48, 1.55, -1.32], "O274": [1.28, 0.58, -1.63], "O267": [-0.78, 1.45, -1.5], "Si29": [-0.21, -1.51, 2.28], "O222": [0.97, 2.61, -0.83], "Si22": [-1.06, 1.53, 2.31], "O245": [-1.17, -1.01, -2.57], "Si24": [2.01, 0.74, 2.25], "Si202": [-1.8, 0.44, -2.51], "N12": [-1.9, -1.9, 1.82], "N15": [1.07, -2.69, 1.84], "N5": [-2.73, 1.01, 1.84], "N1": [3.25, -0.49, 1.81], "Si200": [1.88, 0.5, -3.22], "Si191": [-0.06, -1.81, -3.45], "O265": [1.08, -0.73, -3.81]}}, "change of HSE06's formation energy in a cell of twice the area, eV": 0.0, "higher_forms_without_the_electronic_search": {"HSE06": [{"eV_higher": 0.09, "net_spin_moment_mu_B": 1, "new_bonds_angstrom": {"C6–C284": 1.51, "Si29–O274": 1.77, "Si200–O222": 1.65, "O267–C284": 1.28, "O274–C284": 1.28}, "broken_bonds_angstrom": {"Si29–C44": 2.79, "Si200–O274": 4.13}}], "r²SCAN": [{"eV_higher": 0.12, "net_spin_moment_mu_B": 1, "new_bonds_angstrom": {"O222–C284": 1.27, "O267–C284": 1.29, "O274–C284": 1.29}}, {"eV_higher": 0.89, "net_spin_moment_mu_B": 1, "new_bonds_angstrom": {"Si200–O258": 1.8, "O222–C284": 1.34, "O267–C284": 1.36, "O274–C284": 1.2}, "broken_bonds_angstrom": {"Si200–O274": 3.15}}, {"eV_higher": 1.45, "net_spin_moment_mu_B": 1, "new_bonds_angstrom": {"N9–C284": 1.55, "Si217–O274": 1.63, "O222–C284": 1.19, "O267–C284": 1.34}, "broken_bonds_angstrom": {"N9–Si25": 2.25, "Si217–O222": 3.06}}]}}, {"charge": "0", "formation_energy_eV": {"HSE06": 4.93, "HISS": 5.37, "r²SCAN": 5.05}, "in_HSE06": {"net_spin_moment_mu_B": 0, "atoms": [{"atom": "C284", "bonds_angstrom": {"O274": 1.198, "O267": 1.367, "C6": 1.535}, "bond_angles_degrees": [117.7, 119.8, 122.4], "iao_charge": 0.57}, {"atom": "Si200", "bonds_angstrom": {"O259": 1.604, "O229": 1.61, "O265": 1.618, "O222": 1.65}, "bond_angles_degrees": [103.9, 105.9, 107.6, 109.3, 110.9, 119.0], "iao_charge": 1.85, "iao_charge_in_the_clean_stack": 1.83}, {"atom": "O274", "bonds_angstrom": {"C284": 1.198}, "iao_charge": -0.45, "iao_charge_in_the_clean_stack": -0.91}], "new_bonds_angstrom": {"C6–C284": 1.53, "Si200–O222": 1.65, "O267–C284": 1.37, "O274–C284": 1.2}, "broken_bonds_angstrom": {"Si200–O274": 3.2}, "largest_move_of_a_host_atom_angstrom": {"within 5 Å": 1.32, "beyond": 0.69}, "included_correction_for_periodic_images_eV": 0.0, "near_atoms_angstrom": {"C284": [0.0, 0.0, 0.0], "O274": [0.74, -0.76, -0.55], "O267": [-1.02, 0.63, -0.66], "C6": [0.13, 0.23, 1.51], "Si29": [-0.25, -1.52, 2.25], "Si202": [-1.76, 0.24, -2.13], "O222": [1.8, 1.84, -1.38], "Si22": [-1.11, 1.51, 2.24], "Si24": [1.95, 0.71, 2.13], "O245": [-1.25, -1.21, -2.56], "N12": [-1.94, -1.92, 1.81], "O265": [0.96, -0.1, -3.24], "N15": [1.03, -2.7, 1.84], "N5": [-2.78, 0.99, 1.85], "Si200": [1.97, 1.1, -2.84], "Si191": [0.12, -1.48, -3.39], "N1": [3.22, -0.51, 1.77], "O229": [3.45, 0.5, -3.02], "O259": [1.74, 2.29, -3.9]}}, "change of HSE06's formation energy in a cell of twice the area, eV": -0.02, "higher_forms_without_the_electronic_search": {"r²SCAN": [{"eV_higher": 1.74, "net_spin_moment_mu_B": 0, "new_bonds_angstrom": {"O222–C284": 1.27, "O267–C284": 1.29, "O274–C284": 1.3}}, {"eV_higher": 1.8, "net_spin_moment_mu_B": 0, "new_bonds_angstrom": {"C6–C284": 1.78, "O222–C284": 1.42, "O267–C284": 1.41, "O274–C284": 1.39}}, {"eV_higher": 2.53, "net_spin_moment_mu_B": 0, "new_bonds_angstrom": {"Si217–O274": 1.67, "O222–C284": 1.13, "O267–C284": 1.19}, "broken_bonds_angstrom": {"Si217–O222": 3.38}}]}}, {"charge": "−1", "formation_energy_eV": {"HSE06": 9.49, "HISS": 10.04, "r²SCAN": 9.07}, "in_HSE06": {"net_spin_moment_mu_B": 1, "atoms": [{"atom": "C284", "bonds_angstrom": {"O274": 1.357, "O222": 1.368, "O267": 1.375}, "bond_angles_degrees": [111.5, 113.2, 115.2], "iao_charge": 0.52}], "new_bonds_angstrom": {"O222–C284": 1.37, "O267–C284": 1.38, "O274–C284": 1.36}, "largest_move_of_a_host_atom_angstrom": {"within 5 Å": 0.79, "beyond": 0.32}, "hirshfeld_spins": {"C284": 0.57, "O222": 0.11, "O267": 0.1}, "hyperfine_couplings_MHz": [{"atom": "C284", "isotope": "C-13", "isotropic": 596.5, "principal_values": [523.0, 523.4, 743.0]}, {"atom": "O274", "isotope": "O-17", "isotropic": -94.7, "principal_values": [-110.0, -87.4, -86.7]}, {"atom": "Si200", "isotope": "Si-29", "isotropic": -81.9, "principal_values": [-90.5, -77.7, -77.6]}, {"atom": "O267", "isotope": "O-17", "isotropic": -52.2, "principal_values": [-80.3, -38.6, -37.8]}], "localised_orbitals": [{"eV": 0.87, "spin": "up", "filling": 1.0, "share_on_the_near_atoms": 0.79, "largest_shares": {"C6": 0.3, "C284": 0.21, "O222": 0.07, "O267": 0.07}}, {"eV": 1.35, "spin": "down", "filling": 1.0, "share_on_the_near_atoms": 0.7, "largest_shares": {"C6": 0.55}}, {"eV": 2.1, "spin": "up", "filling": 1.0, "share_on_the_near_atoms": 0.85, "largest_shares": {"C284": 0.31, "C6": 0.27, "O222": 0.08, "O267": 0.07}}], "included_correction_for_periodic_images_eV": 0.09, "near_atoms_angstrom": {"C6": [0.24, 0.25, 1.72], "C284": [0.47, 1.43, -1.04], "O274": [1.31, 0.49, -1.55], "O267": [-0.78, 1.47, -1.61], "Si29": [-0.19, -1.43, 2.25], "Si22": [-1.0, 1.47, 2.26], "Si24": [1.92, 0.73, 2.21], "O222": [1.07, 2.65, -0.97], "O245": [-1.23, -1.02, -2.62], "Si202": [-1.76, 0.49, -2.49], "N12": [-1.9, -1.9, 1.83], "N15": [1.07, -2.68, 1.85], "N5": [-2.73, 1.0, 1.85], "Si200": [1.84, 0.52, -3.09], "N1": [3.24, -0.49, 1.82], "Si191": [-0.06, -1.76, -3.44], "O265": [1.05, -0.67, -3.82]}}, "change of HSE06's formation energy in a cell of twice the area, eV": 0.01, "higher_forms_without_the_electronic_search": {"HSE06": [{"eV_higher": 0.06, "net_spin_moment_mu_B": 1, "new_bonds_angstrom": {"Si217–O274": 1.64, "O222–C284": 1.17, "O267–C284": 1.31}, "broken_bonds_angstrom": {"Si217–O222": 3.23}}], "r²SCAN": [{"eV_higher": 0.11, "net_spin_moment_mu_B": 1, "new_bonds_angstrom": {"C6–C284": 1.51, "Si200–O222": 1.64, "O274–C284": 1.19}, "broken_bonds_angstrom": {"Si200–O274": 3.48}}, {"eV_higher": 0.27, "net_spin_moment_mu_B": 1, "new_bonds_angstrom": {"Si200–O222": 1.64, "O267–C284": 1.37, "O274–C284": 1.19}, "broken_bonds_angstrom": {"Si200–O274": 3.7}}, {"eV_higher": 0.36, "net_spin_moment_mu_B": 1, "new_bonds_angstrom": {"O222–C284": 1.35, "O267–C284": 1.38, "O274–C284": 1.38}}, {"eV_higher": 0.73, "net_spin_moment_mu_B": 1, "new_bonds_angstrom": {"Si200–O267": 1.89, "Si202–C284": 1.89, "Si217–O274": 1.59, "O222–C284": 1.23, "O267–C284": 1.3}, "broken_bonds_angstrom": {"Si202–O267": 2.63, "Si217–O222": 4.36}}, {"eV_higher": 0.87, "net_spin_moment_mu_B": 1, "new_bonds_angstrom": {"C6–C284": 1.57, "O267–C284": 1.39, "O274–C284": 1.38}}, {"eV_higher": 1.2, "net_spin_moment_mu_B": 1, "new_bonds_angstrom": {"C6–C284": 1.57, "O222–C284": 1.39, "O274–C284": 1.34}}, {"eV_higher": 1.24, "net_spin_moment_mu_B": 1, "new_bonds_angstrom": {"N9–C284": 1.41, "Si217–O274": 1.64, "O222–C284": 1.21, "O267–C284": 1.38}, "broken_bonds_angstrom": {"N9–Si25": 2.83, "Si217–O222": 3.57}}]}}, {"charge": "−2", "formation_energy_eV": {"HSE06": 12.02, "HISS": 13.18, "r²SCAN": 11.16}, "in_HSE06": {"net_spin_moment_mu_B": 0, "atoms": [{"atom": "C284", "bonds_angstrom": {"O222": 1.198, "O267": 1.404, "Si198": 2.019}, "bond_angles_degrees": [115.0, 120.5, 124.4], "iao_charge": 0.24}, {"atom": "Si217", "bonds_angstrom": {"O257": 1.612, "O252": 1.638, "O274": 1.638, "C13": 1.9}, "bond_angles_degrees": [102.7, 103.3, 107.3, 108.2, 115.2, 118.9], "iao_charge": 1.67, "iao_charge_in_the_clean_stack": 1.67}, {"atom": "O222", "bonds_angstrom": {"C284": 1.198}, "iao_charge": -0.44, "iao_charge_in_the_clean_stack": -0.9}], "new_bonds_angstrom": {"Si198–C284": 2.02, "Si217–O274": 1.64, "O222–C284": 1.2, "O267–C284": 1.4}, "broken_bonds_angstrom": {"Si217–O222": 3.64}, "largest_move_of_a_host_atom_angstrom": {"within 5 Å": 2.25, "beyond": 0.67}, "localised_orbitals": [{"eV": 1.08, "spin": "both", "filling": 1.0, "share_on_the_near_atoms": 0.94, "largest_shares": {"O222": 0.35, "C284": 0.24, "O267": 0.12, "Si198": 0.07}}], "included_correction_for_periodic_images_eV": 0.53, "near_atoms_angstrom": {"C6": [0.26, 0.21, 1.7], "Si29": [-0.17, -1.46, 2.24], "O267": [-1.65, 1.42, -1.6], "O274": [1.77, 1.77, -1.28], "Si22": [-0.97, 1.43, 2.24], "Si24": [1.95, 0.68, 2.17], "O265": [0.78, -0.09, -3.08], "N12": [-1.88, -1.93, 1.84], "O245": [-1.56, -0.97, -2.72], "N5": [-2.7, 0.96, 1.86], "N15": [1.1, -2.72, 1.85], "Si200": [1.82, 1.1, -2.75], "Si191": [-0.12, -1.41, -3.28], "Si202": [-2.26, 0.48, -2.76], "C284": [-1.87, 2.8, -1.39], "O222": [-0.92, 3.41, -0.98], "C13": [2.38, 2.48, 1.56], "N1": [3.27, -0.54, 1.81], "Si217": [2.6, 2.79, -0.3], "O257": [4.13, 2.49, -0.68], "O252": [2.46, 4.41, -0.54], "Si198": [-3.65, 3.63, -1.85]}}, "change of HSE06's formation energy in a cell of twice the area, eV": -0.16, "higher_forms_without_the_electronic_search": {"r²SCAN": [{"eV_higher": 0.44, "net_spin_moment_mu_B": 0, "new_bonds_angstrom": {"Si200–O267": 1.8, "Si202–C284": 1.88, "Si217–O274": 1.59, "O222–C284": 1.21, "O267–C284": 1.32}, "broken_bonds_angstrom": {"Si202–O267": 2.37, "Si217–O222": 4.07}}, {"eV_higher": 0.49, "net_spin_moment_mu_B": 0, "new_bonds_angstrom": {"Si200–O267": 1.87, "Si217–O274": 1.61, "O222–C284": 1.13}, "broken_bonds_angstrom": {"Si217–O222": 3.07}}, {"eV_higher": 0.65, "net_spin_moment_mu_B": 0, "new_bonds_angstrom": {"Si200–O267": 1.9, "Si200–C284": 1.85, "O222–C284": 1.38, "O274–C284": 1.21}, "broken_bonds_angstrom": {"Si200–O274": 2.77}}, {"eV_higher": 0.96, "net_spin_moment_mu_B": 0, "new_bonds_angstrom": {"C6–C284": 1.6, "Si29–C284": 1.89, "Si200–O222": 1.64, "O274–C284": 1.19}, "broken_bonds_angstrom": {"Si200–O274": 2.93}}, {"eV_higher": 1.0, "net_spin_moment_mu_B": 0, "new_bonds_angstrom": {"Si24–C284": 1.99, "Si200–O267": 1.84, "O222–C284": 1.36, "O274–C284": 1.26}, "broken_bonds_angstrom": {"Si24–C39": 2.57}}, {"eV_higher": 2.04, "net_spin_moment_mu_B": 0, "new_bonds_angstrom": {"O222–C284": 1.49, "O267–C284": 1.52, "O274–C284": 1.45}}, {"eV_higher": 2.5, "net_spin_moment_mu_B": 0, "new_bonds_angstrom": {"C6–C284": 1.63, "O267–C284": 1.47, "O274–C284": 1.46}}]}}], "to_add_to_HSE06's_formation_energies_eV": {"with C from 4H-SiC that is in equilibrium with the element Si": 0.55, "with Si from amorphous SiO₂ that is in equilibrium with the element O": -8.58}, "charges_tried_and_not_held": {"r²SCAN": {"+4": "a hole lay in the stack's own filled states, wholly or in part", "+3": "a hole lay in the stack's own filled states, wholly or in part", "−3": "an electron lay in the stack's own empty states, wholly or in part", "−4": "an electron lay in the stack's own empty states, wholly or in part"}}, "agreement_of_the_functionals": {"formation_energies_of_one_sign": "5 of 5"}, "run_times": ["r²SCAN relaxation in our DFT code, 44 runs (283 atoms): 42 to 525 s each on 16 vCPUs (AMD EPYC, Intel Xeon, Intel Xeon 6975P-C, Intel Xeon Platinum 8488C).", "search of the defect's forms with the learned potential PET-MAD, 2 runs (283 atoms): 502 to 1,125 s each on 16 vCPUs (AMD EPYC).", "r²SCAN single point with a search for lower states in our DFT code, 7 runs (283 atoms): 96 to 774 s each on 16 vCPUs (AMD EPYC, Intel Xeon).", "r²SCAN rough single points on the proposed forms in our DFT code, 6 runs (283 atoms): 28 to 174 s each on 16 vCPUs (AMD EPYC, AMD EPYC 9755, Intel Xeon).", "relaxations with a learned potential, and not DFT, 10 runs (283 atoms): 8 to 14 s each on one shared H100.", "r²SCAN relaxation in our DFT code, 19 runs (283 atoms): 11 to 23 s each on one H100.", "r²SCAN single point with a search for lower states in our DFT code, 5 runs (283 atoms): 12 to 25 s each on one H100.", "HSE06 relaxation in our DFT code (283 atoms): 272 s on 16 vCPUs (AMD EPYC).", "HSE06 single point with a search for lower states in our DFT code, 9 runs (283 atoms): 31 to 42 s each on one H100.", "HSE06 relaxation in our DFT code, 13 runs (283 to 566 atoms): 16 to 82 s each on one H100.", "HISS single point with a search for lower states in our DFT code, 5 runs (283 atoms): 46 to 51 s each on one H100.", "HISS single point with a search for lower states in our DFT code (283 atoms): 56 s on one H200.", "TASK single point with a search for lower states in our DFT code, 5 runs (283 atoms): 11 to 16 s each on one H100.", "TASK single point with a search for lower states in our DFT code (283 atoms): 86 s on 16 vCPUs (AMD EPYC).", "HSE06 relaxation in our DFT code (566 atoms): 36 s on one H200."]}